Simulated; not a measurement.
{"formula": "Ba2La3Si7", "space_group": "P-62m", "property": "surface energy and work function", "of": {"face": "(1 1 -2 0)", "terminations": ["Si, with Si at 1.31 Å and 2 La at 2.57 Å beneath it as cut", "La, with 2 Si at 0.48 Å, 2 Si at 1.14 Å and Ba2Si at 2.36 Å beneath it as cut"]}, "method": {"name": "r²SCAN on a slab", "program": "dft", "known_error": "In our r²SCAN tests, work functions were 0.2 eV too low on average and up to 0.7 (37 faces of 16 crystals), and five elements' mean surface energies within 21% of measurement; compounds' are untested."}, "notes": ["The surface stress is rough: in our test on one face of a metal, it went from 0.8 to 1.9 N/m with the mesh and the thickness.", "The cut isn't flat, but goes round some atoms.", "The cut breaks 17.9 Ba–Si (3.49 to 3.52 Å), 11.9 Ba–La (4.11 Å) and 6.0 La–Si (3.21 Å) bonds per nm², for the two new faces together.", "The slab's two sides differ, so its energy and stress are their means, and any pair of numbers is in the order of the terminations.", "The slab is bare and stoichiometric. A learned potential (PET-OMat) chose its cut and starting positions, from which r²SCAN relaxed it, with its middle held. A reconstruction may have been missed, and no other thickness was tried."], "values": {"mean_surface_energy_J_per_m2": 0.94, "work_function_eV": [3.82, 2.97], "mean_tensile_surface_stress_averaged_over_directions_N_per_m": 0.5, "outer_atoms_move_out_from_slab_middle_A": [{"Si": -0.21}, {"La": -0.05}]}, "structure": {"cell": {"a": 9.318, "c": 4.158}, "sites": [["Ba", "2c", "1/3", "2/3", 0], ["La", "3g", 0.253, 0, 0.5], ["Si", "1a", 0, 0, 0], ["Si", "3f", 0.7383, 0, 0], ["Si", "3g", 0.5978, 0, 0.5]], "relaxed_in": "r²SCAN", "starting_structure": "a calculated one, made by putting other elements into a structure from the Materials Project or the Crystallography Open Database and relaxing it with the learned potential PET-OMat", "slab": {"atoms": 36, "thickness_A": 14.0, "surface_cell": {"a": 4.16, "b": 16.14, "gamma": 90.0}}}, "ground_state": {"method": "r²SCAN", "program": "dft", "energy_above_hull_meV_per_atom": 14, "magnetic_order": "none"}, "notes_on_the_results": {"notes": ["Another cut of this face gives 0.94 J/m², as the mean of its two sides."]}, "run_times": {"this_property": ["The learned potential PET-OMat, first guess at the structure, which DFT may not use (12 atoms): 5 s on 4 vCPUs (AMD EPYC).", "The learned potential PET-OMat, screening and relaxations of candidate slabs, 3 runs (at most 112 atoms): from 29 s (1 face) to 3.1 min (11 faces) on 16 vCPUs, summing to 5.0 min.", "r²SCAN relaxation in a fixed cell, 4 runs (cell with vacuum): from 30 s (36 atoms, 16 k-points, 6 steps) to 3.3 min (36 atoms, 27 k-points, 6 steps) on 16 vCPUs (Intel Xeon), summing to 6.5 min.", "r²SCAN single point, 6 runs: from 18 s (12 atoms, 702 k-points) to 94 s (36 atoms, 52 k-points, cell with vacuum) on 16 vCPUs, summing to 4.6 min.", "r²SCAN single point (12 atoms, 576 k-points): 58 s on 4 vCPUs (Intel Xeon).", "Together these used 4.3 vCPU-hours.", "These runs were for 4 cuts of its faces together."]}}